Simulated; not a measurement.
{"formula": "InS", "space_group": "R3m", "property": "band gap", "method": {"name": "HSE06, without phonons or spin–orbit coupling, but for the values that name the coupling", "program": "dft", "known_error": "In our tests on 150 semiconductors to which it gave 1 to 4 eV, HSE06 missed the measured gap by 0.3 eV on average, and was up to about 1 eV too narrow in ionic ones."}, "notes": ["Coordinates of k are in the reciprocal axes of the conventional cell."], "values": {"band_gap_eV": 1.66, "gap_type": "direct", "valence_top_at": "zone-boundary point k = (0, 0, 1.5)", "conduction_bottom_at": "zone-boundary point k = (0, 0, 1.5)", "least_direct_gap_eV": 1.66, "band_gap_with_spin_orbit_eV": 1.66}, "measured": ["Measured on InS (orthorhombic, Pnnm): band gap 1.9 eV.", "Measured on InS (Pnnm): band gap 1.9 eV (single crystal, 300 K, optical measurements).", "Measured on InS (orthorhombic, Pnnm): smallest direct gap 2.58 eV (single crystal, 10 K, optical absorption)."], "structure": {"cell": {"a": 3.869, "c": 24.354}, "sites": [["In", "3a", 0, 0, 0], ["In", "3a", 0, 0, 0.1146], ["S", "3a", 0, 0, 0.2853], ["S", "3a", 0, 0, 0.4959]], "relaxed_in": "r²SCAN+rVV10", "starting_structure": "a calculated one from the Open Quantum Materials Database"}, "ground_state": {"method": "r²SCAN+rVV10", "program": "dft", "energy_above_hull_meV_per_atom": 14, "band_gap_eV": 1.21, "magnetic_order": "none"}, "notes_on_the_results": {"notes": ["Spin–orbit coupling doesn't change the gap in r²SCAN on this structure, and so is taken not to change HSE06's.", "The remaining notes are on the crystal's structure and ground state.", "The crystal lies 14 meV per atom above another structure of this formula, a measured one (COD 1540925) in space group Pnnm."]}, "run_times": {"this_property": ["HSE06 single point with band energies (4 atoms, 196 k-points, bands at 1 k-point): 14 s on 16 vCPUs (AMD EPYC).", "r²SCAN single point, 2 runs (4 atoms): 6 s (100 k-points) and 9 s (432 k-points) on 4 vCPUs (AMD EPYC).", "r²SCAN single point with band energies, 2 runs (4 atoms, 100 k-points): 6 s (bands at 3 k-points) and 9 s (bands at 82 k-points) on 4 vCPUs (AMD EPYC).", "r²SCAN+SOC single point with band energies (4 atoms, 100 k-points, with a search for the band edges over many further k-points): 11 s on 16 vCPUs (AMD EPYC).", "Together these used 8.7 vCPU-minutes.", "Of these, the runs added for a study of the band edges with spin–orbit coupling (methods run: r²SCAN, r²SCAN+SOC) used 4.9 vCPU-minutes.", "A calculation may also rest on runs that weren't added for it."]}}